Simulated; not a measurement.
{"formula": "Y3Sb2P", "space_group": "P-3m1", "property": "band gap", "method": {"name": "HSE06, without phonons or spin–orbit coupling, but for the values that name the coupling", "program": "dft", "known_error": "In our tests HSE06 closed several narrow gaps, of up to 0.3 eV, and an optical one of 0.75 eV. A zero can also be false where the real crystal has a lower symmetry."}, "structure": {"cell": {"a": 4.221, "c": 10.525}, "sites": [["Y", "1a", 0, 0, 0], ["Y", "2d", "1/3", "2/3", 0.3528], ["Sb", "2d", "1/3", "2/3", 0.825], ["P", "1b", 0, 0, 0.5]], "relaxed_in": "r²SCAN+rVV10", "starting_structure": "a calculated one from the Open Quantum Materials Database"}, "values": {"band_gap_eV": 0.0, "band_gap_with_spin_orbit_eV": 0.0}, "ground_state": {"method": "r²SCAN+rVV10", "program": "dft", "energy_above_hull_meV_per_atom": 36, "band_gap_eV": 0.0, "band_gap_with_spin_orbit_eV": 0.0, "magnetic_order": "none"}, "notes_on_the_results": {"notes": ["When HSE06 is made self-consistent with spin–orbit coupling, there is still no gap."]}, "run_times": {"this_property": ["HSE06 single point with band energies (6 atoms, 144 k-points, bands at 2 k-points): 27 s on 16 vCPUs (AMD EPYC).", "r²SCAN+SOC single point with band energies (6 atoms, 243 k-points, with a search for the band edges over many further k-points): 8 s on 16 vCPUs (AMD EPYC).", "HSE06+SOC single point (6 atoms, 144 k-points): 79 s on 16 vCPUs (AMD EPYC).", "r²SCAN single point, 2 runs (6 atoms): 7 s (72 k-points) and 11 s (576 k-points) on 4 vCPUs (AMD EPYC).", "r²SCAN single point with band energies (6 atoms, 400 k-points, bands at 192 k-points): 7 s on 16 vCPUs (AMD EPYC).", "Together these used 33 vCPU-minutes."]}}